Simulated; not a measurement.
{"formula": "TaON", "space_group": "P2_1/c", "property": "refractive index and optical absorption", "method": {"name": "r²SCAN by independent particles, moved to HSE06's gap, without excitons, local fields, phonons or spin–orbit coupling", "program": "our DFT code", "known_error": "In our tests on 54 crystals with direct gaps over 1.2 eV, it missed the refractive index measured below the gap by 3% on average, while Abbe numbers were about a quarter too high, and absorption near the edge was often only half the measured."}, "notes": ["The onsets share the error of HSE06's gap. In our tests on 25 oxides of early transition metals to which it gave 2 to 4 eV, HSE06 missed the measured gap, mostly an edge of absorption, by 0.4 eV on average, and was usually too wide.", "The remaining notes are on the crystal's structure and ground state.", "The gap in r²SCAN is typically 20 to 30% too narrow, by our tests."], "caution": "The crystal's structure or ground state is in some doubt; see the notes after the results.", "structure": {"cell": {"a": 4.971, "b": 5.035, "c": 5.186, "beta": 99.63}, "sites": [["Ta", "4e", 0.2069, 0.0453, 0.2839], ["O", "4e", 0.4378, 0.1742, 0.653], ["N", "4e", 0.0558, 0.744, 0.5211]], "relaxed_in": "r²SCAN", "starting_structure": "a measured one from the Crystallography Open Database"}, "values": {"refractive_index_at_long_wavelengths": 2.68, "electronic_permittivity": 7.16, "refractive_index_at_589_nm": 2.81, "refractive_index_at_589_nm_by_polarisation": {"nearly perpendicular to the bc plane": 2.69, "at 4° from c": 2.79, "along b": 2.93}, "birefringence_at_long_wavelengths": 0.194, "birefringence_at_589_nm": 0.24, "abbe_number": 17, "onset_of_direct_absorption_at_1_per_μm_eV": 3.47, "onset_above_band_gap_eV": 0.32, "onset_of_direct_absorption_at_10_per_μm_eV": 3.83, "direct_absorption_at_589_nm_per_μm": 0, "efficiency_of_an_ideal_solar_cell_0.5_μm_thick_by_direct_absorption_percent": 1.3}, "measured": ["The measured optical gap is 2.4 eV, at an unstated temperature, by diffuse reflectance, taken here to be of the form with space group P2_1/c (quoted by Reshak, Physical Chemistry Chemical Physics, 2014).", "A measured optical gap includes the effect of vibrations, which usually narrow it, by as much as 1 eV in the widest gaps. The exciton's binding lowers it too, and only some calculations include that. It can lie above a calculated one where the gap is indirect or forbidden, or where it is read from a Tauc plot, which depends on the kind of transition that is assumed."], "ground_state": {"method": "r²SCAN", "program": "our DFT code", "energy_above_hull_meV_per_atom": 0, "magnetic_order": "none"}, "notes_on_the_results": {"notes": ["Every transition is moved up by 0.80 eV, which makes the least direct gap 3.38 eV, as in HSE06. The band gap in HSE06 is 3.14 eV, and without phonons nothing is absorbed between the two.", "The transition across r²SCAN's least direct gap, at Γ, is weak: its Kane energy 2|p|²/m is 0.45 eV, as a mean over polarisations. The first transition at that point whose mean Kane energy is 1 eV or more lies 0.25 eV higher.", "Some polarisation reaches 1 per μm at 3.41 eV, and at 3.62 eV all of them do, a spread of 0.21 eV.", "Up to 10 eV, the mean ε₂, smoothed, has a peak of 7.6 at 5.2 eV.", "Sunlight (AM1.5G) offers 1.2 mA/cm² above the band gap of 3.14 eV, of which a film 500 nm thick on a mirror, with no reflection at its front, absorbs 0.5. With only the radiative loss of a perfect absorber with that gap, a film's efficiency would be 1.3%.", "The remaining notes are on the crystal's structure and ground state.", "Only estimates put some other structures of this formula higher, so one may still be lower. They rest partly on a stored DFT result in ABINIT's r²SCAN, shifted by a fit to the scale of our DFT code's r²SCAN, and partly on a structure that a learned potential relaxed, and DFT didn't."]}, "run_times": {"this_property": ["Our DFT code, HSE06 single point with band energies (12 atoms, 80 k-points, bands at 3 k-points): 52 s on 16 vCPUs (Intel Xeon).", "Our DFT code, r²SCAN single point with independent-particle optics, 2 runs (12 atoms, 126 k-points): 11 s (1 k-point for the optics, 38 empty bands) and 2.9 min (51 empty bands) on 4 vCPUs (AMD EPYC).", "Together these used 26 vCPU-minutes."]}}